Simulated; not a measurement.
{"formula": "RbGeIO6", "space_group": "P312", "property": "phonon spectrum", "method": {"name": "harmonic phonons by finite displacements in r²SCAN", "program": "The DFT code for the forces and phonopy 4.13 for the dynamical matrices, with our own scripts for the force constants, their interpolation and the sums", "known_error": "In our tests of r²SCAN on insulators without moments, the highest optical frequency at Γ, without any longitudinal shift, was typically 1.3% from the measured one (91 crystals) and the entropy at 298 K 1.2% (62), with nine in ten within about 6 and 4%, but one soft polar mode was 30% too low. Those tests had phonopy's usual interpolation, and not this one, which hasn't been tested against measurement. It's least sure for the softest sound waves, which it can make too stiff or too soft, and so for the displacements, above all in layers, chains or molecules."}, "notes": ["The force constants are from frozen waves at 4 distinct wavevectors, on a superlattice that is at least 10 Å across.", "The LO–TO splitting is from Born charges and ε∞ found by perturbation theory with r²SCAN.", "The optical frequencies at Γ are without the shift of the longitudinal modes.", "The sums over the modes are given whether or not the crystal survives to each temperature, and leave out anharmonicity and thermal expansion.", "An instability between the calculated wavevectors could be missed, as could a weak one to a uniform strain.", "The Debye temperature is that of a Debye spectrum with the same mean frequency, and can lie far from the usual one, which rests on the sound waves.", "The values leave out spin–orbit coupling.", "The remaining notes are on the crystal's structure and ground state.", "The gap in r²SCAN is typically 20 to 30% too narrow, by our tests."], "structure": {"cell": {"a": 5.035, "c": 6.434}, "sites": [["Rb", "1a", 0, 0, 0], ["Ge", "1d", "1/3", "2/3", 0.5], ["I", "1f", "2/3", "1/3", 0.5], ["O", "6l", 0.3835, 0.002, 0.6663]], "relaxed_in": "r²SCAN", "starting_structure": "a calculated one from the Materials Project"}, "values": {"has_imaginary_modes": false, "highest_frequency_cm-1": 746, "optical_frequencies_at_gamma_cm-1": [71, 71, 115, 175, 225, 225, 275, 308, 324, 324, 364, 364, 457, 457, 535, 535, 589, 620, 620, 659, 698, 704, 714, 714], "highest_longitudinal_frequency_at_gamma_cm-1": 746, "frequencies_at_zone_boundary_cm-1": {"A": [35, 35, 63, 63, 67, 128, 175, 224, 224, 274, 306, 325, 325, 364, 364, 456, 456, 536, 536, 598, 622, 622, 659, 704, 713, 713, 746], "L": [59, 66, 69, 100, 117, 129, 217, 229, 240, 266, 274, 285, 302, 384, 396, 467, 506, 524, 570, 628, 635, 640, 667, 681, 706, 717, 729], "M": [59, 69, 75, 98, 111, 132, 218, 229, 242, 267, 273, 284, 302, 382, 395, 470, 506, 524, 565, 634, 634, 641, 669, 675, 706, 715, 737]}, "dispersion_cm-1": {"(ζ, 0, 0)": {"ζ = 0": [0, 0, 0, 71, 78, 115, 175, 225, 225, 275, 308, 324, 363, 363, 375, 457, 463, 535, 589, 620, 620, 659, 661, 698, 704, 714, 736], "ζ = 1/4*": [39, 58, 72, 75, 112, 134, 162, 228, 232, 269, 290, 320, 332, 372, 387, 466, 480, 527, 582, 625, 626, 650, 668, 687, 706, 715, 736], "ζ = 1/2": [59, 69, 75, 98, 111, 132, 218, 229, 242, 267, 273, 284, 302, 382, 395, 470, 506, 524, 565, 634, 634, 641, 669, 675, 706, 715, 737]}, "(ζ, ζ, 0)": {"ζ = 0": [0, 0, 0, 71, 78, 115, 175, 225, 225, 275, 308, 324, 363, 363, 375, 457, 463, 535, 589, 620, 620, 659, 661, 698, 704, 714, 736], "ζ = 1/3*": [67, 67, 103, 111, 119, 148, 204, 218, 226, 257, 262, 315, 329, 344, 399, 483, 512, 526, 552, 631, 640, 648, 667, 670, 705, 719, 730], "ζ = 1/2": [59, 69, 75, 98, 111, 132, 218, 229, 242, 267, 273, 284, 302, 382, 395, 470, 506, 524, 565, 634, 634, 641, 669, 675, 706, 715, 737]}, "(0, 0, ζ)": {"ζ = 0": [0, 0, 0, 71, 71, 142, 175, 225, 225, 275, 308, 324, 324, 363, 363, 457, 457, 535, 535, 597, 620, 620, 659, 704, 714, 714, 746], "ζ = 1/4*": [22, 22, 45, 68, 68, 136, 175, 225, 225, 275, 307, 324, 325, 364, 364, 457, 457, 536, 536, 598, 621, 621, 659, 704, 713, 713, 746], "ζ = 1/2": [35, 35, 63, 63, 67, 128, 175, 224, 224, 274, 306, 325, 325, 364, 364, 456, 456, 536, 536, 598, 622, 622, 659, 704, 713, 713, 746]}}, "density_of_states": {"bin_width_cm-1": 40, "percent_of_modes": [1, 10, 8, 4, 2, 7, 7, 6, 4, 7, 0, 4, 3, 4, 4, 9, 7, 10, 4]}, "mean_frequency_cm-1": 392, "mean_frequency_by_element_cm-1": {"Rb": 81, "Ge": 277, "I": 275, "O": 482}, "debye_temperature_of_the_mean_frequency_K": 751, "widest_gap_cm-1": 55, "branch_groups": [{"branches": 9, "range_cm-1": [0, 247], "kinetic_energy_percent": {"Rb": 33, "O": 33, "I": 19, "Ge": 14}}, {"branches": 6, "range_cm-1": [253, 401], "kinetic_energy_percent": {"O": 68, "Ge": 22, "I": 10}}, {"branches": 2, "range_cm-1": [456, 512], "kinetic_energy_percent": {"O": 88}}, {"branches": 10, "range_cm-1": [523, 746], "kinetic_energy_percent": {"O": 92}}], "zero_point_energy_meV_per_atom": 72.8, "vibrational_free_energy_meV_per_atom": {"50 K": 72, "100 K": 70, "200 K": 60, "298 K": 44, "600 K": -42, "1000 K": -210}, "vibrational_entropy_J_per_K_mol_atoms": {"50 K": 2.1, "100 K": 5.9, "200 K": 13.2, "298 K": 19.6, "600 K": 34.1, "1000 K": 46.1}, "isochoric_heat_capacity_J_per_K_mol_atoms": {"50 K": 3.7, "100 K": 7.6, "200 K": 13.9, "298 K": 18.1, "600 K": 22.7, "1000 K": 24.1}, "isochoric_specific_heat_at_298_K_J_per_g_K": 0.427, "mean_on_site_force_constant_N_per_m": {"Rb": 37, "Ge": 432, "I": 892, "O": 255}, "rms_displacement_along_one_axis_at_298_K_Å": {"Rb": 0.131, "Ge": 0.078, "I": 0.073, "O": 0.092}, "rms_displacement_along_one_axis_at_0_K_Å": {"Rb": 0.052, "Ge": 0.036, "I": 0.03, "O": 0.055}, "rms_displacement_by_axis_at_298_K_Å": {"Rb": {"c": 0.104, "perpendicular to c": 0.143}, "Ge": {"c": 0.099, "perpendicular to c": 0.066}, "I": {"c": 0.091, "perpendicular to c": 0.062}, "O": {"c": 0.104, "perpendicular to c": 0.086}}}, "ground_state": {"method": "r²SCAN", "program": "dft", "energy_above_hull_meV_per_atom": 19, "magnetic_order": "none"}, "notes_on_the_results": {"notes": ["For the interpolation, each force constant, apart from the dipoles' part, which is summed by Ewald's method, is shared among its pair's periodic images, with weights that fall as the seventh power of their distance, and the shares are then adjusted to meet Born and Huang's conditions of rotational invariance and zero stress. That leaves the modes at the superlattice's own wavevectors as they were calculated.", "The zone's boundary is listed only where a wave doubles the cell. The softest mode there has 43% of its kinetic energy on I, 33% on O and 25% on Ge, and moves the atoms mostly perpendicular to c.", "The dispersion's lines are in the reciprocal axes of the conventional cell, and run from Γ up to the wave that doubles the primitive cell. A point with * is interpolated, which is least sure for the lowest branches, and can make a real mode imaginary, or an imaginary one real. At ζ = 0 the longitudinal modes have their shift for that direction."]}, "run_times": {"this_property": ["r²SCAN single point, 13 runs (9 atoms, 192 k-points): 13 to 23 s each on 4 vCPUs (AMD EPYC), summing to 4.3 min.", "r²SCAN single point, 34 runs (18 atoms, 96 k-points): 9 to 19 s each on 16 vCPUs (AMD EPYC), summing to 7.1 min.", "r²SCAN DFPT permittivity and Born charges with their ground state (9 atoms, 81 k-points, further k-points of its own for the field's response): 18 s on 4 vCPUs (Intel Xeon Platinum 8259CL).", "phonopy, phonon spectrum and thermal properties from given force constants (9 atoms): 3 s on 4 vCPUs (AMD EPYC).", "phonopy, phonon spectrum and thermal properties from given force constants (9 atoms): 16 s on 1 vCPU (Intel Xeon).", "phonopy, phonon density of states from given force constants (9 atoms): 6 s on 1 vCPU (Intel Xeon).", "phonopy, phonon dispersion from given force constants (9 atoms): 1 s on 1 vCPU (Intel Xeon).", "Together these used 2.2 vCPU-hours."]}}